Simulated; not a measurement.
{"material": "amorphous Hf₆₀Zr₂₈Si₁₂ oxide", "nominal_atomic_percent": {"Hf": 20.0, "O": 66.67, "Si": 4.0, "Zr": 9.33}, "how_its_cells_were_made": "The learned potential PET-MAD-S 1.6 cooled 6 melts of about 100 atoms (starting temperature 4300 to 4500 K) at 94 to 98 K/ps, with its pressure corrected to DFT's, to 45% of their starting temperature, and then to 300 K in a few ps. VASP, in r²SCAN+rVV10 without spin, then relaxed each glass's atoms and volume at 0 K. Springs kept the hot anions from pairing. So fast a quench leaves more disorder than a real glass has, and the composition may really crystallise or unmix.", "cell": "Number 2 of 6. One cell's values scatter about the glass's.", "atoms_in_the_cell": {"Hf": 20, "O": 68, "Si": 4, "Zr": 10}, "structure": {"method": "A learned potential's quench, last relaxed in r²SCAN+rVV10 by our DFT code.", "cubic_cell_side_angstrom": 10.738, "positions_angstrom": {"Hf": [[1.89, 1.0, 9.18], [7.85, 3.8, 0.95], [10.74, 8.18, 8.97], [5.97, 9.09, 6.48], [3.38, 2.27, 6.41], [9.05, 10.07, 4.08], [2.05, 9.32, 1.44], [8.71, 0.17, 8.61], [5.33, 10.54, 2.97], [5.43, 7.35, 3.54], [10.67, 1.02, 1.15], [2.47, 4.96, 8.52], [1.14, 1.44, 4.09], [8.22, 2.22, 3.54], [10.55, 2.58, 7.07], [5.01, 5.19, 0.31], [6.97, 1.88, 6.47], [7.45, 7.13, 9.36], [7.77, 10.56, 0.92], [4.23, 5.74, 5.89]], "O": [[0.93, 2.69, 2.33], [7.35, 0.3, 2.96], [1.84, 8.55, 4.85], [5.84, 7.03, 5.6], [2.74, 2.86, 4.47], [4.84, 6.63, 1.75], [3.97, 9.13, 6.97], [9.54, 6.42, 9.34], [6.45, 7.92, 7.94], [8.12, 9.0, 5.76], [9.92, 1.08, 3.2], [9.55, 0.04, 10.46], [3.41, 1.92, 10.48], [3.0, 8.01, 0.09], [0.93, 5.97, 4.49], [6.04, 2.58, 8.25], [5.33, 9.29, 4.54], [1.48, 10.62, 0.06], [8.7, 2.02, 7.61], [6.75, 0.05, 7.34], [5.7, 10.73, 0.91], [3.45, 6.74, 4.27], [5.29, 4.94, 4.26], [7.47, 5.87, 0.8], [0.76, 4.76, 10.1], [0.11, 0.69, 8.0], [8.71, 6.36, 6.09], [6.55, 2.95, 2.7], [4.6, 9.73, 9.65], [1.73, 2.8, 7.99], [10.15, 6.17, 1.84], [6.45, 8.63, 2.35], [3.57, 6.51, 7.62], [5.86, 4.65, 6.72], [6.12, 3.5, 0.09], [10.57, 8.22, 6.74], [1.55, 6.81, 8.94], [9.66, 8.03, 4.15], [2.98, 5.21, 10.56], [0.02, 2.88, 5.09], [7.2, 0.66, 9.82], [9.09, 3.84, 10.17], [0.79, 2.22, 10.51], [2.19, 0.78, 5.8], [7.79, 3.41, 5.26], [7.36, 6.49, 3.51], [5.16, 2.07, 5.49], [10.71, 10.6, 5.17], [9.11, 9.39, 2.07], [1.29, 0.04, 2.57], [0.37, 8.24, 0.2], [7.4, 8.53, 0.14], [4.02, 3.86, 1.69], [3.1, 4.28, 6.64], [8.61, 1.83, 1.28], [1.68, 5.02, 1.96], [5.33, 6.98, 9.97], [3.92, 9.25, 2.18], [1.66, 7.59, 2.45], [4.48, 4.46, 8.98], [3.71, 1.05, 8.1], [1.69, 9.41, 8.4], [10.33, 4.4, 7.82], [8.88, 8.88, 8.66], [8.1, 0.89, 5.14], [7.07, 5.17, 8.87], [9.02, 4.0, 2.82], [4.07, 1.24, 2.96]], "Si": [[9.29, 7.82, 5.75], [1.89, 7.19, 4.01], [10.02, 4.83, 9.35], [5.93, 4.21, 8.31]], "Zr": [[1.38, 6.49, 0.57], [5.18, 8.5, 0.6], [3.47, 8.24, 8.69], [2.22, 3.38, 0.77], [7.24, 5.34, 5.21], [0.17, 4.63, 3.18], [1.38, 9.7, 6.31], [4.62, 3.11, 3.42], [5.14, 1.02, 9.67], [8.5, 7.34, 2.01]]}}, "density": {"method": "The volume that VASP's r²SCAN+rVV10 gave after the learned potential's quench.", "known_error": "It was 4% from the measured density (root mean square) in 45 oxide glasses and dense films.", "g_per_cm3": 7.62}, "thermal_conductivity": {"method": "Calculated by the harmonic theory of Allen and Feldman, in r²SCAN+rVV10 without spin, by our plane-wave PAW DFT code. That relaxed the cell's atoms again at its volume, to 0.003 eV/Å, and found its force constants by perturbation theory, at 500 eV and Γ. They were interpolated to 4×4×4 wavevectors, with the long-ranged forces of the Born charges. A mode's diffusivity sums its couplings to the others by the heat flux, and we gave that sum's delta function a Gaussian's standard deviation of 1.1 meV, which is four spacings of the lower half of the modes. The modes have Bose–Einstein statistics, and the structure is frozen at every temperature. Anharmonicity, the long free paths of sound waves, any electrons' heat and a film's interfaces are left out.", "known_error": "It usually reads low, and it failed its check on films. For about 55 bulk oxide glasses at room temperature, it gave a median 0.8 of the measured value, and 0.65 to 1.1 for eight in ten. About a quarter of those were measured as diffusivities, which we multiplied by our own heat capacities. For 19 oxide and nitride films the median was 0.8 too, but that range was 0.5 to 1.6, and it predicted the changes between one laboratory's films no better than assuming none. In–Zn and In–Ga–Zn oxides read 0.45 to 0.75, and no oxide of Hf or Zr could be checked. Other temperatures are nearly unchecked, and the cold values can be much lower still, as Si₃N₄'s was at 100 K.", "at_300_k_w_per_m_k": 0.849, "along_x_y_and_z_at_300_k_w_per_m_k": [0.829, 0.842, 0.876], "by_temperature_w_per_m_k": {"100 K": 0.401, "150 K": 0.567, "200 K": 0.693, "250 K": 0.784, "300 K": 0.849, "400 K": 0.93, "500 K": 0.975, "600 K": 1.0}}, "dielectric_response": {"method": "Perturbation theory in r²SCAN+rVV10 by our DFT code, on a shifted 2×2×2 mesh, with the ions' part from the harmonic modes at Γ. One soft mode can dominate that part in a cell.", "known_error": "These weren't themselves checked against measurements. In 356 oxide cells both constants were a median 2% above those of a method in VASP, whose static constant erred by about 25% against measured oxides. That one was 1.6 to 1.8 times too high for five of nine films with much La or Zr, and only 0.4 to 0.6 of the four highest measured constants, those of Nb₂O₅, SrTa₂O₆, LaLuO₃ and a bismuth borate.", "electronic_dielectric_constant": 4.33, "static_dielectric_constant": 22.4, "mean_born_charges_e": {"Hf": 5.0, "O": -2.45, "Si": 3.76, "Zr": 5.12}}, "run_times": ["r²SCAN+rVV10 relaxation, perturbation theory with a field and Allen–Feldman sums in our DFT code (102 atoms): 763 s on 16 vCPUs (AMD EPYC)."]}